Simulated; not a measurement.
{"formula": "La3Mo4O16F", "space_group": "P-1", "property": "dielectric response", "method": {"name": "r²SCAN perturbation theory, at 0 K", "program": "dft", "known_error": "In our tests against measurements, in r²SCAN, electronic permittivities under 5, in transition metals' compounds, were typically 10% off (4 crystals), and static ones under 20 were 4% off (85, mostly measured at room temperature)."}, "notes": ["The indices and the reflectance, at normal incidence, hold well below the gap and above the vibrations, and the polarisability is by Clausius and Mossotti's relation. A single permittivity is a mean over directions, and the single index and the reflectance follow from the mean electronic permittivity. The principal indices are listed lowest first, and the birefringence is their spread.", "Tensors have x along a and y in the plane of a and b, and a Born tensor is that of the atom at its site's listed position, with a row for each direction of the field. An element's sites are numbered in the structure's order.", "The listed frequencies are harmonic, at Γ and transverse, with each degenerate set given once. Stability away from Γ wasn't calculated.", "The remaining notes are on the crystal's structure and ground state.", "In a wide-gap oxide of Ti, V, Nb, Ta, Mo or W, the gap in r²SCAN is typically 0 to 15% below the measured edge of absorption, by our tests."], "structure": {"cell": {"a": 7.255, "b": 7.461, "c": 14.74, "alpha": 102.36, "beta": 101.33, "gamma": 100.24}, "sites": [["La", "2i", 0.1085, 0.1643, 0.2389], ["La", "2i", 0.2162, 0.7206, 0.3774], ["La", "2i", 0.2797, 0.6555, 0.1052], ["Mo", "2i", 0.1603, 0.4255, 0.8309], ["Mo", "2i", 0.2286, 0.2598, 0.4883], ["Mo", "2i", 0.3089, 0.0918, 0.015], ["Mo", "2i", 0.4003, 0.9246, 0.6715], ["O", "2i", 0.0291, 0.7859, 0.2139], ["O", "2i", 0.0697, 0.2275, 0.5616], ["O", "2i", 0.0915, 0.5448, 0.9321], ["O", "2i", 0.1249, 0.543, 0.7412], ["O", "2i", 0.1429, 0.9613, 0.9081], ["O", "2i", 0.164, 0.4168, 0.4186], ["O", "2i", 0.191, 0.9176, 0.7151], ["O", "2i", 0.2086, 0.0572, 0.3921], ["O", "2i", 0.24, 0.3051, 0.0436], ["O", "2i", 0.2631, 0.9957, 0.1141], ["O", "2i", 0.3346, 0.8928, 0.5466], ["O", "2i", 0.3951, 0.388, 0.8611], ["O", "2i", 0.4349, 0.8498, 0.2765], ["O", "2i", 0.4505, 0.8272, 0.0001], ["O", "2i", 0.4635, 0.3375, 0.5595], ["O", "2i", 0.4752, 0.2444, 0.3], ["F", "2i", 0.2317, 0.4854, 0.2309]], "relaxed_in": "r²SCAN", "starting_structure": "a calculated one from the Materials Project"}, "values": {"static_permittivity": 12.8, "electronic_permittivity": 3.65, "ionic_permittivity": 9.17, "refractive_index": 1.91, "principal_refractive_indices": [1.859, 1.923, 1.949], "birefringence": 0.089, "reflectance_below_the_gap": 0.098, "electronic_polarisability_Å3_per_formula_unit": 41.6, "static_permittivity_tensor": [[13.4, -0.9, -0.5], [-0.9, 12.3, 0.3], [-0.5, 0.3, 12.8]], "electronic_permittivity_tensor": [[3.8, 0.01, 0.01], [0.01, 3.46, -0.04], [0.01, -0.04, 3.69]], "born_charges_e": [{"site": "La1", "mean": 4.92, "tensor": [[5.53, 0.66, 0.15], [0, 3.88, -0.01], [0.2, 0.11, 5.35]]}, {"site": "La2", "mean": 5.0, "tensor": [[5.03, -0.54, 0.06], [0.18, 4.77, -0.09], [0.15, 0.24, 5.19]]}, {"site": "La3", "mean": 4.91, "tensor": [[4.98, 0.17, -0.22], [0.1, 5.1, 0.32], [0.19, -0.24, 4.66]]}, {"site": "Mo1", "mean": 4.07, "tensor": [[4.29, -0.1, 0.52], [-0.06, 3.65, -0.24], [0.23, -0.01, 4.27]]}, {"site": "Mo2", "mean": 4.08, "tensor": [[4.26, 0.25, -0.15], [-0.26, 3.81, -0.07], [0, -0.35, 4.18]]}, {"site": "Mo3", "mean": 4.53, "tensor": [[4.87, -0.44, -0.25], [-0.11, 4.61, -0.37], [-0.45, 0.01, 4.1]]}, {"site": "Mo4", "mean": 4.05, "tensor": [[4.55, -0.16, -0.01], [0.16, 3.54, 0.02], [-0.16, -0.3, 4.07]]}, {"site": "O1", "mean": -1.96, "tensor": [[-1.87, -0.73, -0.36], [-0.92, -2.35, -0.55], [-0.53, -0.55, -1.65]]}, {"site": "O2", "mean": -1.8, "tensor": [[-3.02, -0.41, 1.48], [-0.46, -0.8, 0.36], [1.27, 0.33, -1.57]]}, {"site": "O3", "mean": -1.91, "tensor": [[-1.79, -0.1, 0.43], [0.16, -1.01, -0.56], [0.87, -0.55, -2.94]]}, {"site": "O4", "mean": -1.53, "tensor": [[-0.79, 0.15, -0.32], [0.32, -1.78, 0.96], [-0.48, 0.91, -2.03]]}, {"site": "O5", "mean": -1.85, "tensor": [[-1.52, -0.32, -1.34], [-0.32, -0.9, -0.63], [-1.32, -0.81, -3.13]]}, {"site": "O6", "mean": -1.93, "tensor": [[-0.84, 0.34, -0.3], [0.5, -3.2, 1.15], [-0.32, 0.82, -1.76]]}, {"site": "O7", "mean": -1.95, "tensor": [[-3.87, -0.68, 1.02], [-0.6, -0.83, 0.16], [1.17, 0.31, -1.14]]}, {"site": "O8", "mean": -2.02, "tensor": [[-1.13, 0.49, 0.32], [0.54, -2.4, -1.04], [0.33, -0.5, -2.53]]}, {"site": "O9", "mean": -1.86, "tensor": [[-1.33, 1.07, 0.37], [1.06, -3.23, -0.67], [0.42, -0.71, -1.01]]}, {"site": "O10", "mean": -2.18, "tensor": [[-1.59, 0.08, 0.99], [-0.28, -2.39, 1.28], [0.82, 1.02, -2.57]]}, {"site": "O11", "mean": -1.8, "tensor": [[-0.81, 0.07, -0.25], [0.03, -0.85, 0.04], [-0.14, 0.22, -3.74]]}, {"site": "O12", "mean": -1.89, "tensor": [[-3.81, 0.76, -0.83], [0.7, -0.96, 0.16], [-0.86, 0.15, -0.9]]}, {"site": "O13", "mean": -2.01, "tensor": [[-1.55, -0.93, -0.14], [-1.09, -2.42, -0.83], [-0.26, -0.64, -2.07]]}, {"site": "O14", "mean": -1.93, "tensor": [[-3.18, -0.37, 0.48], [-0.49, -1.8, 0.3], [0.52, 0.22, -0.82]]}, {"site": "O15", "mean": -1.67, "tensor": [[-2.88, -0.03, -1.35], [-0.12, -0.8, -0.11], [-1.24, -0.04, -1.33]]}, {"site": "O16", "mean": -1.63, "tensor": [[-2.37, 0.96, -0.58], [0.95, -1.53, 0.36], [-0.55, 0.36, -0.99]]}, {"site": "F", "mean": -1.62, "tensor": [[-1.13, -0.2, 0.3], [0.01, -2.11, 0.08], [0.15, 0.01, -1.63]]}], "infrared_active_frequencies_cm-1": [44, 56, 63, 72, 82, 87, 98, 102, 102, 107, 109, 113, 126, 132, 134, 143, 150, 154, 159, 164, 171, 172, 176, 179, 184, 188, 195, 199, 204, 213, 218, 250, 267, 274, 277, 282, 294, 303, 305, 315, 325, 330, 332, 340, 346, 353, 356, 360, 369, 378, 397, 410, 423, 730, 764, 767, 787, 804, 826, 834, 846, 858, 867, 880, 915, 933, 934, 944, 977], "permittivity_that_each_adds": [0.16, 0.04, 0.89, 0.06, 0.07, 0.13, 0.3, 0.14, 0.05, 0.47, 0.11, 0.11, 0.41, 0.36, 0.32, 0.83, 0.38, 0.93, 0.45, 0.16, 0.08, 0.04, 0.06, 0.06, 0.16, 0.12, 0.04, 0.13, 0.05, 0.01, 0.06, 0.09, 0.12, 0.09, 0.09, 0.09, 0.05, 0.01, 0.01, 0.0, 0.01, 0.07, 0.03, 0.02, 0.01, 0.01, 0.01, 0.04, 0.03, 0.04, 0.03, 0.09, 0.07, 0.13, 0.11, 0.03, 0.06, 0.07, 0.02, 0.16, 0.05, 0.04, 0.16, 0.07, 0.02, 0.01, 0.0, 0.01, 0.01], "other_optical_frequencies_cm-1": [44, 52, 60, 65, 68, 74, 84, 87, 91, 95, 97, 106, 108, 116, 119, 124, 130, 136, 142, 147, 149, 152, 164, 164, 170, 175, 184, 193, 196, 204, 208, 211, 222, 246, 252, 268, 275, 283, 285, 295, 311, 319, 322, 332, 337, 341, 348, 352, 352, 364, 365, 373, 388, 398, 411, 455, 717, 756, 768, 793, 806, 814, 834, 838, 851, 873, 879, 910, 933, 938, 945, 953], "highest_polar_longitudinal_frequency_cm-1": 991}, "ground_state": {"method": "r²SCAN", "program": "dft", "energy_above_hull_meV_per_atom": 8, "magnetic_order": "none"}, "notes_on_the_results": {"notes": ["Of the 9.17 that the ions add to the mean permittivity, 0.93 comes from the vibration at 154 cm⁻¹ (kinetic energy 44% O, 32% La and 23% Mo), 0.89 from that at 63 cm⁻¹ (39% O, 32% La and 28% Mo) and 0.83 from that at 143 cm⁻¹ (39% La, 38% O and 21% Mo). The lowest vibration that adds 0.1 or more is at 44 cm⁻¹ (34% La, 34% O and 31% Mo), and adds 0.16. The polar vibrations' mean frequency, weighted by what each adds and taken over inverse squares, is 115 cm⁻¹.", "The lowest optical vibration's kinetic energy is 34% La, 34% O and 31% Mo, and the highest one's 88% O and 12% Mo.", "The structure's symmetry forbids piezoelectricity."]}, "run_times": {"this_property": ["r²SCAN DFPT Γ-point phonons, permittivity and Born charges with their ground state (48 atoms, 18 k-points, further k-points of its own for the field's response): 5.0 min on 16 vCPUs (AMD EPYC)."]}}